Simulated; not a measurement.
{"formula": "Sr3Al2P4", "space_group": "C2/c", "property": "doping limits", "method": {"name": "r²SCAN supercells of the charged native defects, at one k-point, corrected for their size, and set against HSE06's band edges", "program": "VASP 6.6.1, with our DFT code for the band edges and the permittivity, and pydefect 0.10.1 for the correction", "known_error": "Where two crystals' limits differed by 0.75 eV or more, the one with the lower value had reached the higher measured carrier density in 26 of 26 p-type pairs, mostly against three oxides, and 36 of 47 n-type ones, and in wide gaps the limits can be too hopeful by 0.7 eV or more."}, "notes": ["The limits are from vacancies of Sr, Al and P; interstitial Sr, Al and P; the antisites P on Sr, P on Al, Sr on P, Al on Sr and Al on P. Net charges are in brackets, with any spin. With its electrons paired, each is taken at its usual charges, or, if it has none, at growing charges of both signs, up to one that is too great for it, and beyond 4 only as far as its ions' full charges lead. Unpaired electrons are tried where one of those states has a level for them. A listed state needn't be the defect's stable one anywhere in the gap, and at a high charge may include carriers that the host traps beside it. The supercell has 54 atoms, and its images lie 10.2 Å apart. There, at one mean-value k-point, away from Γ, VASP relaxed 99 defect structures with PBEsol, and then, with r²SCAN, each defect's best at each charge that it held. A relaxation stops, often at its first step in the second functional, once it is predicted to gain under 4 meV more in the first or 8 meV in the second, and that gain is counted. One that runs out of steps may have up to 50 meV left. The size correction (after Kumagai and Oba) uses a static permittivity of 13.3 to 17.2 by axis.", "A limit is the Fermi level at which the first of these native defects costs nothing, and says nothing of whether a dopant dissolves or is shallow.", "The remaining notes are on the crystal's structure and ground state.", "The gap in r²SCAN is typically 20 to 30% too narrow, by our tests."], "caution": "The crystal's structure or ground state is in some doubt; see the notes after the results.", "structure": {"cell": {"a": 13.199, "b": 10.184, "c": 6.682, "beta": 91.21}, "sites": [["Sr", "4e", 0, 0.0983, 0.25], ["Sr", "8f", 0.1226, 0.3692, 0.5427], ["Al", "8f", 0.2051, 0.1231, 0.9197], ["P", "8f", 0.1186, 0.3225, 0.0237], ["P", "8f", 0.1608, 0.0789, 0.5789]], "relaxed_in": "r²SCAN", "starting_structure": "a calculated one from the Materials Project"}, "values": {"host_band_gap_eV": 1.98, "p_type_limit_above_valence_band_eV": -0.1, "n_type_limit_below_conduction_band_eV": -0.2, "growth_for_these_limits": "the best for each doping"}, "ground_state": {"method": "r²SCAN", "program": "our DFT code", "energy_above_hull_meV_per_atom": 0, "magnetic_order": "none"}, "notes_on_the_results": {"notes": ["Aligned by the mean electrostatic potential, HSE06's valence-band top lies 0.28 eV below r²SCAN's, and its conduction-band bottom 0.07 eV above r²SCAN's, whose gap is 1.62 eV with the supercell's settings. The chemical potentials are bounded by the crystal's competing phases, calculated in our DFT code with r²SCAN at 0 K. Any lower form of its own formula is ignored.", "p-type limit: −0.10 eV, counted from the valence-band top into the gap, and so inside the band. Only with the Fermi level there would P on Al (2+) and interstitial Al (3+) cost nothing. By HSE06's edges that is too near the edge to tell whether p-type doping is hindered. This is in the growth that favours p-type doping most, with chemical potentials, counted from the elements at 0 K, of −1.87 eV for Sr, −1.29 eV for Al and −0.63 eV for P, in equilibrium with solid Sr₃AlP₃ (structure by analogy). The limit depends on how stable solid Sr₃AlP₃ really is, for which only a predicted structure was used.", "In that growth, with the Fermi level at the valence-band top, the formation energies, in the order in which the donors would pin it, are 0.20 eV for P on Al (2+), 0.31 eV for interstitial Al (3+), 0.78 eV for the P vacancy (3+), 1.04 eV for the P vacancy (2+, spin 1/2), 2.74 eV for Sr on P (5+), 1.69 eV for interstitial P (3+), 2.40 eV for Sr on P (4+, spin 1/2), 1.53 eV for interstitial Al (2+, spin 1/2), 1.60 eV for interstitial Sr (2+), 2.49 eV for Sr on P (3+), 1.67 eV for interstitial P (2+, spin 1/2), 2.66 eV for P on Sr (3+), 1.02 eV for P on Al (+, spin 1/2), 1.32 eV for interstitial P (+), 1.52 eV for the P vacancy (+), 1.61 eV for Al on Sr (+), 3.63 eV for Sr on P (2+, spin 1/2), 2.23 eV for P on Sr (+), 3.06 eV for interstitial Sr (+, spin 1/2) and 5.22 eV for Sr on P (+). Where a defect costs more at a greater charge, by these energies it never takes that charge with the Fermi level in the gap. P on Al (2+) has 4 P at 2.22 Å, where Al had 4 P at 2.38 to 2.44 Å.", "n-type limit: −0.20 eV, counted from the conduction-band bottom into the gap, and so inside the band. Only with the Fermi level there would the Sr vacancy (2−) and the Al vacancy (3−) cost nothing. By HSE06's edges that is too near the edge to tell whether n-type doping is hindered. This is in the growth that favours n-type doping most, with chemical potentials, counted from the elements at 0 K, of −1.17 eV for Sr, −0.03 eV for Al and −1.79 eV for P, in equilibrium with solid SrAl₄ from the Materials Project.", "In that growth, with the Fermi level at the conduction-band bottom, the formation energies, in the order in which the acceptors would pin it, are 0.40 eV for the Sr vacancy (2−), 0.61 eV for the Al vacancy (3−), 1.15 eV for Al on P (2−), 3.40 eV for P on Sr (5−), 2.38 eV for the P vacancy (3−), 1.74 eV for the Al vacancy (2−, spin 1/2), 2.72 eV for P on Sr (3−), 2.09 eV for the P vacancy (2−, spin 1/2), 3.52 eV for interstitial P (3−), 1.36 eV for Al on P (−, spin 1/2), 1.64 eV for the P vacancy (−), 3.55 eV for P on Sr (2−, spin 1/2), 1.98 eV for interstitial P (−), 5.50 eV for Sr on P (2−, spin 1/2), 3.63 eV for P on Sr (−) and 5.32 eV for Sr on P (−). Where a defect costs more at a greater charge, by these energies it never takes that charge with the Fermi level in the gap. Around the Sr vacancy (2−), its 6 nearest P (at first 3.03 to 3.17 Å away) move about 0.1 Å outwards, and its 4 nearest Al (at first 3.54 to 3.68 Å away) move by under 0.05 Å on average.", "P on Sr (2+) is left out, since it doesn't hold that charge here, and takes electrons from the valence band or from distant atoms. Interstitial P (2−), P on Sr (4−) and Sr on P (3−) are left out, since each doesn't hold that charge here, and gives electrons to the conduction band or to distant atoms. Whether a defect holds a charge was tested only in PBEsol or r²SCAN, so a state that is left out might be held with the Fermi level between r²SCAN's band edge and HSE06's. Both limits lie beyond r²SCAN's own band edges, so such a state could pin the Fermi level sooner. A hole or an electron in a wide orbital that is made of a band's own states is taken to move with that band's edge from r²SCAN to HSE06. The formation energies above include that change, which is 0.07 eV for the P vacancy (2−, spin 1/2) and 0.07 eV for Sr on P (2−, spin 1/2).", "The remaining notes are on the crystal's structure and ground state.", "Learned potentials relaxed some other structures of this formula and put them higher, and DFT didn't calculate them, so one may still be lower."]}, "run_times": {"this_property": ["Our DFT code, r²SCAN single point (18 atoms, 24 k-points): 9 s on 4 vCPUs (AMD EPYC).", "Our DFT code, HSE06 single point (18 atoms, 36 k-points): 84 s on 32 vCPUs (AMD EPYC).", "Our DFT code, r²SCAN single point with band energies (18 atoms, 50 k-points, bands at 4 k-points): 13 s on 4 vCPUs (AMD EPYC).", "Our DFT code, r²SCAN DFPT Γ-point phonons, permittivity and Born charges with their ground state (18 atoms, 32 k-points, further k-points of its own for the field's response): 81 s on 16 vCPUs (AMD EPYC).", "pydefect, finite-size charge corrections, 136 runs: 2 to 3 s each on 4 vCPUs, summing to 6.3 min.", "Its runs, timed or not, include those on the perfect crystal, and any on an element, but not those behind its hull of competing phases."]}}